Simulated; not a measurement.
{"formula": "La2MgSnC", "space_group": "P4/mmm", "property": "orbital make-up of the electronic states", "method": {"name": "r²SCAN, with Löwdin's projections of the states", "program": "our DFT code", "known_error": "In our tests on 61 crystals, our DFT code and VASP agreed within 0.05 eV on a centre and 1 point on a share nine times in ten, but another choice of orbitals often changes a share by 10 to 60% of itself, and typically moves a centre by 0.1 eV, or by 0.3 for an early metal's d and 0.7 for a metal's p."}, "notes": ["Our DFT code projects the states on free atoms' orbitals, made orthogonal by Löwdin's method, and our own script averages over energy, so counts and shares are approximate.", "A shell's centre is the mean energy of the middle 80% of its filled states, over all its element's atoms, and its marks are the means around their 10% and 90% points. Its count includes its share of the bonds, so a formally empty shell has one too.", "Energies are from the Fermi level, and states are counted down to −12 eV, or −17 for La 5d, Sn 5s, Sn 5p and C 2p. A shell may have gaps between its marks, so its centre is a mean and needn't be a level. Weight in a distant band can pull a mark far out, and the centre too.", "Densities of states are of both spins, and are converged to about 5%, except beside narrow peaks and in dips. Those at the Fermi level are averaged over about 0.1 eV, so beside a steep edge they take in its tail.", "The rest of the states lies in shells that aren't named, such as most elements' outer s, or in no orbital, as between the atoms. Most metals' empty p shells aren't projected on, so their neighbours' counts and shares take in part of that weight.", "The d shell of La is wide enough to take in part of the neighbours' states, so its weight in the filled states and at the Fermi level can be too high.", "The f shell of La is empty in the free atom, so its count is mixed in from other states, and its weight in the filled states and at the Fermi level depends much on the projection.", "These states are calculated without spin–orbit coupling, which would split Sn 5p."], "structure": {"cell": {"a": 5.3, "c": 4.475}, "sites": [["La", "2e", 0, 0.5, 0.5], ["Mg", "1a", 0, 0, 0], ["Sn", "1c", 0.5, 0.5, 0], ["C", "1b", 0, 0, 0.5]], "relaxed_in": "r²SCAN", "starting_structure": "a calculated one from the Alexandria database"}, "values": {"filled_shells": {"La 5d": {"electrons_per_atom": 2.1, "centre_eV": null, "lower_mark_eV": null, "upper_mark_eV": -0.6}, "La 4f": {"electrons_per_atom": 0.2, "centre_eV": -1.26, "lower_mark_eV": -4.4, "upper_mark_eV": -0.3}, "Sn 5s": {"electrons_per_atom": 1.4, "centre_eV": -6.87, "lower_mark_eV": -7.2, "upper_mark_eV": -6.0}, "Sn 5p": {"electrons_per_atom": 3.2, "centre_eV": -1.48, "lower_mark_eV": -2.9, "upper_mark_eV": -0.7}, "C 2p": {"electrons_per_atom": 3.6, "centre_eV": -1.82, "lower_mark_eV": -3.6, "upper_mark_eV": -0.5}}, "states_at_the_fermi_level_per_eV_per_atom": 0.16, "mean_states_per_eV_per_atom_in_ranges_from_the_fermi_level": {"−1.5 to 0 eV": 0.72, "−0.3 to 0 eV": 0.19, "0 to 0.3 eV": 0.16, "0 to 1.5 eV": 0.46}, "shares_at_the_fermi_level_percent": {"La 5d": 36, "C 2p": 33, "Sn 5p": 13, "La 4f": 11, "the rest": 6}, "states_at_the_fermi_level_per_eV_per_atom_of_its_element": {"La 5d": 0.14, "La 4f": 0.042, "Sn 5s": 0.002, "Sn 5p": 0.1, "C 2p": 0.26}}, "ground_state": {"method": "r²SCAN", "program": "our DFT code", "energy_above_hull_meV_per_atom": 58, "magnetic_order": "none"}, "notes_on_the_results": {"notes": ["Part of La 5d lies far down, among the s bands, which pull its lower mark down to −7.4 eV, and can pull its centre too, which comes out at −2.23 eV, so neither is given as a value.", "Within 1.5 eV of the Fermi level the density of states, per eV and atom and averaged over about 0.1 eV, is highest (1.34) at −0.85 eV. It stays above half of that from −2.33 to −0.53 eV, which reaches beyond those 1.5 eV. Within 1.5 eV of the Fermi level it is lowest (0.12) at +0.05 eV."]}, "run_times": {"this_property": ["Our DFT code, r²SCAN single point with density of states (5 atoms, 392 k-points, 2,535-point k-mesh for the density of states): 21 s on 4 vCPUs (AMD EPYC)."]}}